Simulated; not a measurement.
{"formula": "MnIrO4", "space_group": "I4_1md", "property": "band gap", "method": {"name": "HSE06, without phonons or spin–orbit coupling", "program": "dft", "known_error": "In our tests HSE06 and r²SCAN disagreed on which magnets are half-metals, as on Co₂MnSi and Co₂FeSi, and we have no test of one spin's gap against measurement."}, "notes": ["HSE06 exaggerates a metal's splitting of the spins, and can make a half-metal of one that really has no such gap, or no moments.", "The calculation keeps the crystal's symmetry, so it could miss a gap that needs orbitals or charges to order, or atoms to pair.", "Spin–orbit coupling, which is left out, can open a gap in a partly filled 4d or 5d shell.", "An atomic sphere holds only a third to three quarters of a 4d or 5d ion's spin.", "The remaining notes are on the crystal's structure and ground state.", "The magnetic orders were compared without spin–orbit coupling, which is strong on Ir, and can change which is lowest.", "r²SCAN+U can choose the wrong magnetic order, or give one to a crystal that really has none."], "caution": "The crystal's structure or ground state is in some doubt; see the notes after the results.", "structure": {"cell": {"a": 6.347, "c": 6.043}, "sites": [["Mn", "4a", 0, 0, 0], ["Ir", "4a", 0, 0, 0.4971], ["O", "8b", 0, 0.1949, 0.7531], ["O", "8b", 0, 0.1943, 0.2397]], "relaxed_in": "r²SCAN+U (U = 1.7 eV on Mn)", "starting_structure": "a calculated one from the Alexandria database"}, "values": {"band_gap_eV": 0.0, "gap_of_one_spin_eV": 2.4, "sizes_of_the_largest_moments_within_atomic_spheres_μB": {"Mn": 2.76, "Ir": 0.5, "O": 0.15}}, "ground_state": {"method": "r²SCAN+U", "program": "dft", "energy_above_hull_meV_per_atom": 16, "band_gap_eV": 0.0, "band_gap_with_spin_orbit_eV": 0.0, "magnetic_order": "ferrimagnetic", "kind_of_order_is_decided_in_this_method": false}, "notes_on_the_results": {"notes": ["It is a half-metal in HSE06: the minority spin has a gap of 2.40 eV, with the Fermi level about 0.4 eV above the gap's lower edge.", "In r²SCAN+U it isn't a half-metal.", "The remaining notes are on the crystal's structure and ground state.", "The magnetic order is undecided, since the lowest states are too close to rank with confidence.", "The crystal comes out as a metal with its U, which suits insulators: a U favours moments, and an order of charges or orbitals that would open a gap can be missed.", "Spin–orbit coupling takes the ground state's density of states at the Fermi level from 0.31 to 0.40 per eV per atom."]}, "run_times": {"this_property": ["HSE06 single point with band energies, 2 runs (12 atoms, 5×5×5 k-mesh, bands at 13 k-points, spin-polarised): 3.4 to 4.7 min each on 16 vCPUs.", "PBEsol+U single point, 6 runs (12 atoms, 3×3×3 k-mesh, spin-polarised): 3 to 8 s each on 4 vCPUs, summing to 32 s.", "PBEsol+U search for the lowest filling of the orbitals (12 atoms, 3×3×3 k-mesh, spin-polarised, light settings): 7 s on 4 vCPUs (AMD EPYC 9R45).", "Together these used 2.2 vCPU-hours."]}}